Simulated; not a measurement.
{"formula": "C8H4F4N2O4", "space_group": "C2/c", "property": "refractive index and optical absorption", "method": {"name": "r²SCAN+rVV10 by independent particles, moved to HSE06's gap, without excitons, local fields, phonons or spin–orbit coupling", "program": "dft", "known_error": "In our tests on three crystals of molecules or rare-gas atoms the refractive index was 6 to 9% too high, partly because their relaxed cells are denser than the measured ones."}, "notes": ["Local fields, which are strong in a molecule or a molecular ion, would lower the index most along its bonds, and can halve the birefringence, though they hardly changed a carbonate's.", "The onsets rest on HSE06's gap, which is too narrow in such crystals, and leave out excitons, which lower a real edge and so take back much of that error, or reverse it. In our two tests, that gap lay 0.3 and 0.4 eV above the measured edge of absorption.", "Coordinates of k are in the reciprocal axes of the conventional cell.", "The remaining notes are on the crystal's structure and ground state.", "In a crystal of molecules, the gap in r²SCAN+rVV10 was typically 35 to 45% narrower than by G₀W₀ in our tests."], "structure": {"cell": {"a": 17.554, "b": 6.97, "c": 8.366, "beta": 118.35}, "sites": [["C", "8f", 0.0117, 0.1846, 0.4599], ["C", "8f", 0.0703, 0.1315, 0.0699], ["C", "8f", 0.0799, 0.0562, 0.5267], ["C", "8f", 0.1444, 0.267, 0.1426], ["H", "8f", 0.1348, 0.3905, 0.2112], ["H", "8f", 0.2054, 0.1977, 0.234], ["O", "8f", 0.1092, 0.3157, 0.8354], ["O", "8f", 0.2223, 0.4582, 0.0427], ["N", "8f", 0.1594, 0.3534, 0.9931], ["F", "8f", 0.027, 0.3638, 0.4265], ["F", "8f", 0.1565, 0.1164, 0.5491]], "relaxed_in": "r²SCAN+rVV10", "starting_structure": "a measured one from the Crystallography Open Database"}, "values": {"refractive_index_at_long_wavelengths": 1.7, "electronic_permittivity": 2.89, "refractive_index_at_589_nm": 1.74, "refractive_index_at_589_nm_by_polarisation": {"along c": 1.59, "along b": 1.76, "perpendicular to the bc plane": 1.85}, "birefringence_at_long_wavelengths": 0.238, "birefringence_at_589_nm": 0.265, "abbe_number": 26, "onset_of_direct_absorption_at_1_per_μm_eV": 4.02, "onset_above_band_gap_eV": 0.08, "onset_of_direct_absorption_at_10_per_μm_eV": 5.05, "direct_absorption_at_589_nm_per_μm": 0, "efficiency_of_an_ideal_solar_cell_0.5_μm_thick_by_direct_absorption_percent": 0.0}, "ground_state": {"method": "r²SCAN+rVV10", "program": "dft", "energy_above_hull_meV_per_atom": 535, "magnetic_order": "none"}, "notes_on_the_results": {"notes": ["Every transition is moved up by 1.16 eV, which makes the least direct gap 3.97 eV, as in HSE06. The band gap in HSE06 is 3.94 eV, and without phonons nothing is absorbed between the two.", "The transition across r²SCAN+rVV10's least direct gap, at the zone-boundary point k = (1, 0, 0), is forbidden or nearly so: its Kane energy 2|p|²/m is under 0.01 eV. The first transition at that point whose mean Kane energy is 1 eV or more lies 1.97 eV higher.", "Some polarisation reaches 1 per μm at 3.99 eV, and at 4.86 eV all of them do, a spread of 0.87 eV. The first polarisation lies at 59° from a and the last at 15° from c, 45° apart. In between, the strongest absorption falls back to 0.68 per μm, at 4.70 eV.", "Up to 11 eV, the mean ε₂, smoothed by 0.1 eV, has 5 peaks, of which the lowest in energy and the most prominent are 2.0 at 5.4 eV, 5.6 at 5.9 eV, 5.9 at 6.5 eV and 1.3 at 8.7 eV.", "The remaining notes are on the crystal's structure and ground state.", "Its volume ends 7% smaller than in the measured structure from which it began. The calculation leaves out thermal and zero-point expansion."]}, "run_times": {"this_property": ["HSE06 single point with band energies (44 atoms, 30 k-points, bands at 4 k-points): 35 s on 16 vCPUs (AMD EPYC).", "r²SCAN+rVV10 single point with independent-particle optics (44 atoms, 48 k-points, 206 bands, k·p interpolation between the k-points): 31 s on 16 vCPUs (AMD EPYC).", "r²SCAN+rVV10 single point with independent-particle optics (44 atoms, 48 k-points, 1 k-point for the optics, 63 empty bands): 27 s on 16 vCPUs (AMD EPYC).", "Together these used 25 vCPU-minutes."]}}